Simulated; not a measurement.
{"reaction": "S(OiPr)2 → S(OiPr) + OiPr", "what": "Loss of OiPr from diisopropoxosulfur as a radical, in the gas", "ligands": {"OiPr": "isopropoxo"}, "about": "Each species is calculated as one uncharged molecule in vacuum, in its lowest form found, whatever its form in a real solid, liquid or vapour. Molecules are chosen to fill series, and some have never been made.", "series": ["Loss of OiPr from M(OiPr)2 as a radical, in the gas", "Loss of X from SX2 as a radical, in the gas"], "method": {"program": "The DFT code, in Gaussian basis sets, with all electrons and scalar relativity (X2C).", "structures": "Shapes, conformers and spins were searched with the learned potential OrbMol-v2. The lowest few of each spin were then relaxed in PBE0-D3(BJ), which also gave the harmonic vibrations. That used x2c-TZVPPall on C and H, and the energies' basis on other atoms.", "energies": "Single points on those structures, each with a search for lower electronic states, in x2c-TZVPPall (quadruple zeta from K on) with added diffuse functions, and with no counterpoise correction. Open shells are unrestricted, and so is a singlet where that lowers it. Each species has the spin that is lowest in ωB97M-V, which is the main method. ωB97M(2) is a double hybrid.", "CCSD(T)": "On restricted Hartree–Fock orbitals, in x2c-TZVPPall, plus MP2's change on going to x2c-QZVPPall with added diffuse functions. Hf to Hg instead have cc-pwCVTZ-PP and cc-pwCVQZ-PP, with core potentials. The valence is correlated, with any shells just under it, and the rest is frozen. It isn't extrapolated to a complete basis.", "thermal_terms": "An ideal gas at 1 bar, of rigid rotors with PBE0-D3(BJ)'s unscaled harmonic vibrations. The entropy of modes under about 100 cm⁻¹ is damped by Grimme's formula. Only one conformer counts, so entropies and free energies of floppy molecules are rough. All the methods share these terms, and the spin–orbit shift.", "charges_and_bond_orders": "Intrinsic charges and spin populations come from the DFT code's own form of intrinsic atomic orbitals, and bond orders are Wiberg–Mayer indices in similar orbitals.", "spin_orbit_coupling": "Only degenerate radicals' first-order lowering is counted, from their PBE0 orbitals, or for a free atom from the DFT code's built-in PBE atom."}, "check_against_measurements": "This reaction counts as unchecked, as the check had too few cases like it. On 36 measured main-group bond enthalpies (nearly all to H, halogens or alkyls, and none of them to Ga or In), ωB97M-V is off by a mean of 10 kJ/mol (3.1%), and passes the marks that were set beforehand.", "check_of_the_search": "Of 139 random reactions that were searched again, with 2.5 times the effort and other random starts, 0 of 263 species and 2 of 32 saddles came out over 4 kJ/mol lower. The largest fall in a barrier was 41 kJ/mol (13%). The reaction enthalpies moved by a mean of 0.1 kJ/mol (0.04%). That leaves out 1 whose repeat hadn't ended.", "products_less_reactants": {"enthalpy_at_298_K_kJ_per_mol": {"ωB97M-V": 272.2, "PBE0-D3(BJ)": 257.3, "r²SCAN-D4": 250.4, "ωB97M(2)": 276.5, "CCSD(T)": 275.0}, "agreement": "The 5 values agree on its sign. They span 26 kJ/mol, or 10% of ωB97M-V's.", "its_parts_kJ_per_mol": {"ωB97M-V electronic energy": 284.0, "spin–orbit shift": 0.0, "PBE0-D3(BJ) zero-point energy": -13.4, "heating to 298 K": 1.6}, "PBE0-D3(BJ)_entropy_at_298_K_J_per_mol_K": 202, "ωB97M-V_Gibbs_energy_at_1_bar_kJ_per_mol": {"298 K": 212, "500 K": 169, "700 K": 127}, "D3(BJ)_dispersion's_part_of_PBE0's_value_kJ_per_mol": 12.9}, "the_broken_bond_in_PBE0-D3(BJ)": {"ligand": "OiPr", "distances_Å": {"S–O": 1.626}, "bond_order": 0.91, "relaxed_force_constant_N_per_m": 404, "ligand's_intrinsic_charge_e": -0.31, "ligand's_Bader_charge_e": -0.57, "electronic_energy_to_part_the_unrelaxed_fragments_kJ_per_mol": 279, "their_relaxation_afterwards_kJ_per_mol": {"the rest": -1, "the ligand": -9}}, "ceilings_on_the_rate": {"method": "A rough ceiling, as no path was searched: the equilibrium constant, times the rate at which the two products would rejoin if every collision of hard spheres 5 Å across did so, and at most kT/h. A barrier to rejoining, a change of spin or the need to line up makes the real rate lower, perhaps by powers of ten. It's the forward rate alone, in the high-pressure limit, so a small molecule at a reactor's pressure can be far slower, and a surface far faster. The rates aren't checked against measurements, and an error of 10 kJ/mol changes one 8-fold at 300 °C. The methods share their entropies, whose error can be tenfold too, and isn't in the spread.", "200 °C": {"log10_of_the_rate_per_s": {"ωB97M-V": -9.5, "PBE0-D3(BJ)": -7.9, "r²SCAN-D4": -7.1, "ωB97M(2)": -10.0, "CCSD(T)": -9.8}, "spread_across_methods_in_powers_of_ten": 2.9, "in_ωB97M-V": {"set_by": "the products' parting", "ΔH_kJ_per_mol": 271, "log10_of_the_prefactor_of_exp(−ΔH/RT)_per_s": 20.4}}, "300 °C": {"log10_of_the_rate_per_s": {"ωB97M-V": -4.3, "PBE0-D3(BJ)": -2.9, "r²SCAN-D4": -2.3, "ωB97M(2)": -4.6, "CCSD(T)": -4.5}, "spread_across_methods_in_powers_of_ten": 2.4, "in_ωB97M-V": {"set_by": "the products' parting", "ΔH_kJ_per_mol": 270, "log10_of_the_prefactor_of_exp(−ΔH/RT)_per_s": 20.3}}, "400 °C": {"log10_of_the_rate_per_s": {"ωB97M-V": -0.6, "PBE0-D3(BJ)": 0.6, "r²SCAN-D4": 1.1, "ωB97M(2)": -0.9, "CCSD(T)": -0.8}, "spread_across_methods_in_powers_of_ten": 2.0, "in_ωB97M-V": {"set_by": "the products' parting", "ΔH_kJ_per_mol": 269, "log10_of_the_prefactor_of_exp(−ΔH/RT)_per_s": 20.3}}}, "species": [{"species": "S(OiPr)2", "name": "diisopropoxosulfur", "formula": "C6H14O2S", "spin": "singlet", "starts_relaxed": {"by the learned potential": 32, "by DFT, until clearly higher": 3}, "in_PBE0-D3(BJ)": {"bonds_to_the_centre": [{"ligand": "OiPr", "count": 2, "distances_Å": {"S–O": 1.626}, "bond_order": 0.91, "relaxed_force_constant_N_per_m": 404, "ligand's_intrinsic_charge_e": -0.31}], "angles_degrees": {"O–S–O": [106]}, "centre's_charge_e": {"intrinsic": 0.61, "Bader": 1.14}, "dipole_moment_D": 1.3, "highest_filled_level_eV": -6.16, "orbital_gap_eV": 6.02, "zero_point_energy_kJ_per_mol": 520.1, "entropy_at_298_K_J_per_mol_K": 438, "strongest_harmonic_infrared_bands_[cm⁻¹,km/mol]": [[874, 156], [950, 178], [1139, 131], [3054, 57], [3137, 107]], "atoms_Å": "S 0.000 0.000 0.000; C -1.165 0.361 -3.077; C -0.147 1.195 -2.332; C -0.097 2.627 -2.807; O -0.473 1.252 -0.923; H -2.162 0.789 -2.959; H -0.922 0.339 -4.141; H -1.180 -0.662 -2.702; H 0.843 0.733 -2.416; H -1.072 3.102 -2.687; H 0.638 3.199 -2.241; H 0.173 2.662 -3.864; C -2.861 -2.397 0.928; C -2.295 -1.005 0.780; C -3.301 -0.014 0.239; O -1.169 -1.124 -0.120; H -3.704 -2.387 1.620; H -2.106 -3.085 1.308; H -3.214 -2.768 -0.036; H -1.906 -0.650 1.740; H -4.156 0.057 0.914; H -2.857 0.976 0.137; H -3.660 -0.336 -0.740"}}, {"species": "S(OiPr)", "name": "isopropoxosulfur", "formula": "C3H7OS", "spin": "doublet", "⟨S²⟩_in_ωB97M-V": 0.753, "starts_relaxed": {"by the learned potential": 24, "by DFT, until clearly higher": 2}, "in_PBE0-D3(BJ)": {"bonds_to_the_centre": [{"ligand": "OiPr", "count": 1, "distances_Å": {"S–O": 1.609}, "bond_order": 1.18, "relaxed_force_constant_N_per_m": 505, "ligand's_intrinsic_charge_e": -0.18}], "centre's_charge_e": {"intrinsic": 0.18, "Bader": 0.49}, "centre's_intrinsic_spin_population": 0.79, "dipole_moment_D": 2.43, "highest_filled_level_eV": -6.45, "orbital_gap_eV": 3.26, "zero_point_energy_kJ_per_mol": 258.7, "entropy_at_298_K_J_per_mol_K": 340, "strongest_harmonic_infrared_bands_[cm⁻¹,km/mol]": [[979, 112], [1132, 53], [1398, 28], [3056, 20], [3140, 41]], "atoms_Å": "S 0.000 0.000 0.000; C 3.006 0.916 2.217; C 1.597 0.408 2.035; C 1.273 -0.793 2.890; O 1.478 0.043 0.634; H 3.201 1.766 1.563; H 3.155 1.231 3.251; H 3.727 0.129 1.990; H 0.870 1.205 2.217; H 1.343 -0.531 3.947; H 1.972 -1.606 2.687; H 0.258 -1.141 2.690"}}, {"species": "OiPr", "name": "isopropoxyl radical", "formula": "C3H7O", "smiles": "CC(C)[O]", "spin": "doublet", "⟨S²⟩_in_ωB97M-V": 0.754}], "run_times": ["search over shapes, conformers and spins, with the learned potential OrbMol-v2, 3 runs (11 to 23 atoms): 14 to 76 s each on 4 vCPUs (AMD EPYC).", "PBE0-D3(BJ) relaxations and vibrations, in the DFT code (23 atoms): 154 s on 8 vCPUs (AMD EPYC).", "single points in four functionals, with PBE0's charges and bond orders, in the DFT code (23 atoms): 114 s on 8 vCPUs (AMD EPYC).", "PBE0-D3(BJ) relaxations and vibrations, in the DFT code, 2 runs (11 to 12 atoms): 35 to 117 s each on 4 vCPUs (AMD EPYC).", "single points in four functionals, with PBE0's charges and bond orders, in the DFT code, 2 runs (11 to 12 atoms): 49 to 106 s each on 4 vCPUs (AMD EPYC).", "CCSD(T) in a triple-zeta basis, and MP2 in a quadruple-zeta one, in the DFT code (23 atoms): 385 s on 32 vCPUs (AMD EPYC).", "CCSD(T) in a triple-zeta basis, and MP2 in a quadruple-zeta one, in the DFT code (12 atoms): 148 s on 16 vCPUs (AMD EPYC).", "CCSD(T) in a triple-zeta basis, and MP2 in a quadruple-zeta one, in the DFT code (11 atoms): 95 s on 8 vCPUs (AMD EPYC).", "PBE0-D3(BJ) single points of the two unrelaxed fragments, in the DFT code (12 atoms): 11 s on 8 vCPUs (AMD EPYC)."]}